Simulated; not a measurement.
{"formula": "La3BO3N2", "space_group": "Pnma", "property": "large polarons", "method": {"name": "r²SCAN, by Fröhlich's model and Feynman's solution of it, from the band masses, the Born charges and the vibrations at Γ", "program": "dft", "known_error": "In our tests on six simple semiconductors and halides, the electrons' coupling lay within 20% of the value that follows from measurements in five (listed by Devreese, arXiv:cond-mat/0004497) and was half of it in CuCl (whose measured phonon we took from memory), and holes, edges of d or f bands and compounds of Pb, Bi or Po weren't tested."}, "notes": ["Masses are in electron masses, at the polar phonons' energy from each band edge, and α is the Fröhlich coupling. The model leaves out short-range forces, which can trap a carrier whatever its α.", "The remaining notes are on the crystal's structure and ground state.", "The gap in r²SCAN is typically 20 to 30% too narrow, by our tests."], "caution": "Some of these results are doubtful; see the notes after them.", "values": {"electron_frohlich_coupling": 1.89, "electron_polaron_binding_meV": 115, "electron_polaron_mass_m_e": 0.96, "hole_frohlich_coupling": 3.06, "hole_polaron_binding_meV": 189, "hole_polaron_mass_m_e": 3.7, "mean_longitudinal_polar_phonon_meV": 59}, "structure": {"cell": {"a": 12.721, "b": 3.706, "c": 11.029}, "sites": [["La", "4c", 0.1146, 0.25, 0.1101], ["La", "4c", 0.1275, 0.25, 0.7253], ["La", "4c", 0.3844, 0.25, 0.9172], ["B", "4c", 0.2902, 0.25, 0.4181], ["O", "4c", 0.4032, 0.25, 0.4211], ["O", "4c", 0.4464, 0.25, 0.7102], ["O", "4c", 0.4668, 0.25, 0.1102], ["N", "4c", 0.2329, 0.25, 0.5319], ["N", "4c", 0.2384, 0.25, 0.3002]], "relaxed_in": "r²SCAN", "starting_structure": "a calculated one from the Materials Project"}, "ground_state": {"method": "r²SCAN", "program": "dft", "energy_above_hull_meV_per_atom": 7, "magnetic_order": "none"}, "notes_on_the_results": {"notes": ["ε∞ is 5.21 and ε₀ is 24.7, and 1/ε∞ − 1/ε₀, as a mean over directions, is 0.151. The longitudinal polar modes that screen most lie between 42 and 96 meV.", "Electrons, at Γ: the conductivity mass is 0.66, and α uses ⟨√m⟩² = 0.66. Summed over the polar modes, α is 1.89, and with a mean phonon of 59 meV the length √(ħ/2mω) is 9.8 Å. The polaron is bound by 115 meV, and its mass is 0.96.", "Holes, at Γ: the conductivity mass is 1.9, and α uses ⟨√m⟩² = 1.7. Summed over the polar modes, α is 3.06, and with a mean phonon of 59 meV the length √(ħ/2mω) is 6.1 Å. The polaron is bound by 189 meV, and its mass is 3.7.", "Each band within 0.12 eV of an edge is calculated out to 0.4 Å⁻¹ from it, and interpolated smoothly between the calculated directions. The conductivity mass is from the carriers' mean squared speed in those bands, by Boltzmann's weights. Their kT is set to two fifths of the phonons' energy, so that a parabolic band's current would be carried at that energy.", "For the coupling and the range of masses, a band is taken as a parabola in each direction, which understates α and the polaron's mass where it flattens further out. Where it doesn't reach the phonons' energy, the parabola is fitted where it comes nearest to that, and is rough. In the coupling, a split-off band counts by its Boltzmann factor at 300 K, or is left out if it's over 0.04 eV away and flat in some direction. A polaron's mass is the conductivity mass times the factor that Feynman's whole solution gives for the ellipsoid that best fits its band.", "With so narrow a calculated gap, ε∞ and a light band's mass can be far off, and the polarons' values with them."]}, "run_times": {"this_property": ["r²SCAN DFPT Γ-point phonons, permittivity and Born charges with their ground state (36 atoms, 60 k-points, further k-points of its own for the field's response): 5.7 min on 16 vCPUs (AMD EPYC).", "r²SCAN single point with band energies (36 atoms, 20 k-points, bands at 56 k-points): 28 s on 16 vCPUs (AMD EPYC).", "Together these used 99 vCPU-minutes."]}}